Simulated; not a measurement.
{"material": "amorphous SiO₂/largely crystalline HfO₂ with an oxide layer of Al, at 10.9×10¹⁴ cations/cm²", "family": "thinner and thicker dipole layers between amorphous silica and largely crystalline hafnia", "design": {"dopant": "Al", "codopant": null, "share": 50, "cations": 12}, "added_cations_1e14_per_cm2": {"Al": 10.88}, "method": "Learned potentials made this structure. NEP89 quenched the two films, and PET-MAD relaxed them, and then, with every mass set to 25 u, melted the middle of the stack at 5000 K, held it at 3200 K for 4.5 ps, cooled it to 1400 K in 9 ps and then to 100 K, and relaxed it. r²SCAN at 500 eV (PAW, Γ point, dipole correction) then relaxed it for up to 12 steps, towards 0.12 eV/Å. Atoms tagged 0 stayed where the potentials put them, and those tagged 2 moved as one body. The undoped stacks' and crystalline oxides' values were calculated beforehand in the DFT code, with the same PAW files. A threshold shift is the vacuum step of a blank, which is the same stack with a layer of HfO₂, less this stack's. The blank's layer has as many cations as this one. What HSE06 adds to the blank is taken from a blank with eight. No cell was tested for whether bonds still join the silica to the hafnia.", "check_against_measurements": "At this dose the method failed its check. With La, Al and Y, mean shifts from the blank were 0.37 V off, where predicting no shift gives 0.29, though the three came out in the measured order. From the stack with no layer, which wasn't the check's zero, they were 0.20 V off. The measured values were interpolated or scaled from other doses, and the other elements and quantities are unchecked at this one. Measured with Al alone, in other stacks: +40 mV for each 10¹⁴/cm² (Suarez-Segovia et al., IEEE Electron Device Letters), and +0.12 V for 0.56 nm of its oxide (Zheng et al., IEEE Transactions on Electron Devices, 2022).", "limits": "There is no silicon channel, gate metal or fixed charge, and the layer was put at the interface by hand. The potentials have no explicit long-range electrostatics. PET-MAD's energies favour large dipoles more than r²SCAN's do, so it probably exaggerates differences between layers. The slab's free faces can set its gap. The melt's height is fixed by an assumed volume for each oxide, which the added thickness mostly repeats.", "note": "This is one small glass. Its step scatters from glass to glass by 0.6 to 1.2 V, depending on the layer, so only the mean of many is a prediction. A state's shares are as the DFT code divides it among the atoms, and another division would give other shares.", "zero_of_the_shifts": "The blank only adds HfO₂ to HfO₂, which should shift nothing, yet its vacuum step lies 0.41 ± 0.05 V from that of the stack with no layer, for an unknown cause. So the zero of these shifts is unsure by about that much, and those from the blank were mostly more negative than the measured ones.", "threshold_shift_of_all_cells_V": {"mean": 0.295, "standard_error": 0.088, "cells": 125, "mean_from_the_stack_with_no_layer": 0.718}, "r2SCAN": {"vacuum_step_hafnia_less_silica_eV": -2.283, "slab_gap_eV": 3.904, "highest_filled_state_shares": {"Si": 0.02, "O": 0.96, "Hf": 0.0, "Al": 0.02}, "lowest_empty_state_shares": {"Si": 0.0, "O": 0.39, "Hf": 0.61, "Al": 0.0}, "threshold_shift_V": 0.44, "largest_force_left_eV_per_angstrom": 0.075, "dopants": {"Al": {"effective_coordination_number": 4.29, "oxygen_bond_angstrom": 1.805, "share_of_its_oxygens_on_Si": 0.34, "share_of_its_oxygens_on_Hf": 0.5}}, "Si_O_Si_bridges": 43, "oxygens_on_one_Si": 10, "O_O_bonds": 0}, "structure_from_the_learned_potentials": {"cell_angstrom": [10.5, 10.5, 29.0], "elements": "Si O O O O Si O Si O O O O O O O O Si O O O O Si Si O Si Si Si Si O O O O O O O O O Si O O O Si Si O O O Si O Si Si Si Si O O Si O O O O O O O Si Si O O Si Si O Si O O Hf O O O Hf O O Hf O Hf Hf Hf O O O Hf Hf Hf O O O O O O O O O O O Hf O Hf Hf O O O Hf Hf O Hf O Hf O O O O O Hf Hf O O O O O Hf O O O O Hf Hf O Hf O O O O O O O Hf Hf O O O Al Al O Al O O O O Al O O Al O O Al O O Al Al O O O Al Al O Al Al", "tags": "111110011001101000000000011101110111111111001001100110110110101100000001212111111121211212121212122122221121111111212222212221112212211122221222111111111111111111111111111111", "positions_angstrom": [[0.072, 9.192, 10.516], [6.428, 4.552, 11.783], [0.145, 9.111, 12.146], [0.729, 7.834, 9.975], [5.132, 1.565, 11.86], [8.188, 0.898, 6.693], [1.486, 5.811, 5.044], [3.792, 0.778, 11.478], [0.269, 6.283, 11.986], [5.612, 6.841, 7.041], [10.018, 4.666, 8.303], [8.441, 3.464, 10.329], [9.184, 4.802, 13.402], [2.063, 1.444, 7.664], [6.289, 9.435, 9.636], [3.98, 1.221, 5.715], [5.26, 0.381, 6.286], [0.76, 6.857, 7.359], [5.217, 0.581, 7.887], [10.128, 4.132, 5.797], [8.543, 2.496, 7.02], [6.962, 6.324, 7.839], [1.515, 7.2, 5.953], [6.756, 0.891, 5.881], [4.861, 9.972, 8.995], [1.348, 6.632, 10.826], [9.785, 2.52, 10.627], [9.721, 8.81, 13.419], [9.312, 0.175, 5.719], [2.845, 4.364, 12.015], [8.391, 6.029, 11.093], [2.671, 6.905, 11.703], [3.102, 7.544, 6.167], [8.998, 9.243, 10.099], [3.534, 10.041, 12.472], [7.403, 1.792, 13.627], [3.864, 0.134, 10.008], [1.87, 3.083, 12.122], [1.114, 10.307, 9.971], [10.348, 1.773, 9.241], [6.727, 5.404, 9.217], [5.85, 4.969, 13.272], [1.259, 4.335, 5.758], [4.125, 8.691, 8.302], [1.591, 5.552, 9.647], [7.865, 5.227, 6.974], [2.407, 1.551, 6.034], [8.722, 7.467, 13.319], [9.264, 6.046, 12.438], [0.943, 5.465, 8.18], [9.067, 4.085, 7.052], [7.777, 9.173, 9.016], [5.325, 3.626, 13.975], [0.387, 9.993, 7.583], [8.837, 1.191, 13.389], [2.535, 1.801, 11.414], [1.448, 0.438, 5.338], [9.409, 1.485, 11.878], [4.616, 6.015, 13.145], [7.754, 7.709, 8.272], [0.496, 3.388, 11.28], [8.077, 10.421, 8.038], [7.472, 4.794, 10.553], [3.046, 5.764, 12.824], [0.643, 8.482, 5.401], [5.111, 9.277, 5.962], [0.287, 9.986, 5.96], [4.492, 8.036, 6.845], [2.027, 2.975, 5.3], [0.948, 0.635, 8.584], [1.867, 4.512, 7.261], [1.668, 2.787, 13.695], [8.581, 9.723, 22.417], [6.769, 0.938, 16.955], [4.7, 9.716, 23.904], [6.023, 2.572, 19.46], [9.692, 1.033, 19.676], [9.865, 1.612, 14.673], [5.904, 9.924, 19.29], [2.49, 6.236, 18.163], [4.781, 0.923, 14.561], [5.039, 7.987, 19.766], [0.746, 0.962, 23.514], [2.272, 9.587, 18.562], [7.466, 0.974, 22.134], [9.076, 6.203, 20.275], [4.842, 9.854, 16.681], [5.998, 0.969, 23.528], [7.664, 6.158, 18.63], [3.338, 6.207, 22.423], [3.561, 9.637, 20.293], [1.891, 9.709, 23.942], [6.289, 6.156, 20.133], [4.7, 6.211, 23.905], [3.706, 6.278, 20.132], [1.893, 6.207, 23.942], [9.041, 1.744, 17.852], [7.146, 6.223, 23.956], [1.895, 2.708, 23.941], [1.446, 7.651, 19.26], [4.75, 4.467, 21.94], [0.748, 7.96, 23.519], [4.746, 0.964, 21.942], [0.747, 4.46, 23.518], [2.169, 2.893, 18.196], [0.997, 2.016, 16.659], [4.703, 2.719, 23.897], [4.081, 6.215, 16.568], [7.135, 2.88, 17.663], [10.124, 8.186, 19.864], [8.637, 4.379, 18.41], [4.72, 0.992, 19.836], [1.066, 6.564, 16.611], [10.03, 4.251, 19.834], [9.993, 0.974, 21.931], [3.58, 2.764, 20.318], [9.998, 7.968, 21.935], [4.75, 7.959, 21.945], [9.95, 9.723, 23.889], [5.997, 4.469, 23.53], [8.584, 6.223, 22.423], [5.08, 2.782, 16.717], [7.468, 7.971, 22.138], [7.146, 2.72, 23.95], [7.143, 9.721, 23.947], [6.408, 7.721, 18.192], [5.042, 4.451, 19.868], [1.186, 4.777, 18.829], [2.22, 0.959, 22.126], [9.952, 6.218, 23.896], [8.768, 2.696, 20.384], [8.582, 2.724, 22.419], [3.336, 9.71, 22.425], [8.765, 9.73, 20.248], [6.843, 9.393, 17.126], [0.657, 10.068, 19.6], [9.995, 4.471, 21.934], [2.224, 7.958, 22.133], [7.468, 4.476, 22.139], [2.22, 4.459, 22.128], [0.688, 2.445, 19.508], [9.954, 2.719, 23.89], [5.999, 7.967, 23.532], [3.336, 2.711, 22.42], [0.151, 8.361, 14.694], [3.685, 4.4, 18.423], [3.692, 8.085, 18.097], [8.752, 4.747, 15.09], [1.621, 9.027, 15.37], [3.193, 1.008, 18.355], [5.131, 1.072, 16.272], [6.098, 8.063, 15.576], [2.114, 5.78, 14.124], [3.293, 8.564, 15.024], [8.732, 6.323, 15.942], [9.731, 2.551, 16.324], [2.583, 4.106, 16.422], [6.931, 5.695, 14.287], [4.447, 7.958, 16.261], [1.983, 0.148, 14.738], [8.075, 3.343, 15.948], [1.387, 5.094, 15.531], [9.256, 7.559, 18.19], [8.754, 10.066, 13.588], [7.55, 7.277, 14.971], [4.426, 4.466, 16.738], [1.07, 9.168, 17.0], [10.38, 4.171, 15.717], [8.439, 8.753, 16.059], [1.174, 1.681, 14.886], [5.708, 2.021, 13.406], [6.161, 4.784, 17.881], [9.95, 7.655, 16.492], [3.618, 10.134, 14.147]]}, "structure_after_r2SCAN": {"cell_angstrom": [10.5, 10.5, 29.0], "elements": "Si O O O O Si O Si O O O O O O O O Si O O O O Si Si O Si Si Si Si O O O O O O O O O Si O O O Si Si O O O Si O Si Si Si Si O O Si O O O O O O O Si Si O O Si Si O Si O O Hf O O O Hf O O Hf O Hf Hf Hf O O O Hf Hf Hf O O O O O O O O O O O Hf O Hf Hf O O O Hf Hf O Hf O Hf O O O O O Hf Hf O O O O O Hf O O O O Hf Hf O Hf O O O O O O O Hf Hf O O O Al Al O Al O O O O Al O O Al O O Al O O Al Al O O O Al Al O Al Al", "tags": "111110011001101000000000011101110111111111001001100110110110101100000001212111111121211212121212122122221121111111212222212221112212211122221222111111111111111111111111111111", "positions_angstrom": [[0.072, 9.201, 10.482], [6.47, 4.538, 11.747], [0.167, 9.11, 12.107], [0.742, 7.862, 9.924], [5.096, 1.659, 11.768], [8.188, 0.898, 6.693], [1.486, 5.811, 5.044], [3.78, 0.827, 11.402], [0.309, 6.309, 11.932], [5.612, 6.841, 7.041], [10.018, 4.666, 8.303], [8.438, 3.452, 10.264], [9.214, 4.781, 13.284], [2.063, 1.444, 7.664], [6.286, 9.442, 9.648], [3.98, 1.221, 5.715], [5.26, 0.381, 6.286], [0.76, 6.857, 7.359], [5.217, 0.581, 7.887], [10.128, 4.132, 5.797], [8.543, 2.496, 7.02], [6.962, 6.324, 7.839], [1.515, 7.2, 5.953], [6.756, 0.891, 5.881], [4.861, 9.972, 8.995], [1.384, 6.672, 10.775], [9.794, 2.536, 10.557], [9.689, 8.795, 13.331], [9.312, 0.175, 5.719], [2.88, 4.385, 11.92], [8.432, 6.013, 10.995], [2.716, 6.946, 11.633], [3.102, 7.544, 6.167], [8.992, 9.237, 10.096], [3.592, 10.054, 12.363], [7.402, 1.796, 13.491], [3.835, 0.181, 9.941], [1.87, 3.129, 12.037], [1.108, 10.33, 9.976], [10.35, 1.783, 9.19], [6.705, 5.402, 9.2], [5.879, 4.969, 13.213], [1.259, 4.335, 5.758], [4.125, 8.691, 8.302], [1.617, 5.567, 9.627], [7.865, 5.227, 6.974], [2.407, 1.551, 6.034], [8.725, 7.433, 13.219], [9.301, 6.034, 12.338], [0.943, 5.465, 8.18], [9.067, 4.085, 7.052], [7.769, 9.174, 9.011], [5.33, 3.649, 13.946], [0.387, 9.993, 7.583], [8.828, 1.17, 13.266], [2.493, 1.812, 11.366], [1.448, 0.438, 5.338], [9.432, 1.475, 11.781], [4.664, 6.028, 13.06], [7.754, 7.709, 8.272], [0.489, 3.428, 11.208], [8.077, 10.421, 8.038], [7.487, 4.783, 10.498], [3.091, 5.785, 12.728], [0.643, 8.482, 5.401], [5.111, 9.277, 5.962], [0.287, 9.986, 5.96], [4.492, 8.036, 6.845], [2.027, 2.975, 5.3], [0.948, 0.635, 8.584], [1.867, 4.512, 7.261], [1.67, 2.862, 13.619], [8.664, 9.693, 22.213], [6.785, 0.895, 16.777], [4.783, 9.686, 23.699], [6.088, 2.548, 19.306], [9.751, 0.997, 19.482], [9.886, 1.562, 14.528], [5.953, 9.895, 19.064], [2.522, 6.196, 17.967], [4.786, 0.944, 14.437], [5.102, 7.939, 19.559], [0.83, 0.932, 23.31], [2.338, 9.556, 18.372], [7.549, 0.944, 21.93], [9.15, 6.18, 20.056], [4.84, 9.813, 16.474], [6.081, 0.939, 23.323], [7.746, 6.129, 18.392], [3.421, 6.177, 22.219], [3.633, 9.611, 20.097], [1.974, 9.679, 23.737], [6.369, 6.112, 19.92], [4.784, 6.181, 23.7], [3.776, 6.247, 19.945], [1.976, 6.177, 23.738], [9.067, 1.688, 17.676], [7.229, 6.193, 23.751], [1.979, 2.678, 23.736], [1.517, 7.629, 19.081], [4.834, 4.437, 21.735], [0.832, 7.93, 23.314], [4.83, 0.934, 21.738], [0.831, 4.43, 23.313], [2.228, 2.857, 18.023], [1.02, 1.981, 16.508], [4.787, 2.689, 23.692], [4.087, 6.168, 16.39], [7.164, 2.833, 17.486], [10.192, 8.167, 19.664], [8.69, 4.331, 18.221], [4.788, 0.963, 19.635], [1.07, 6.489, 16.457], [10.088, 4.216, 19.633], [10.076, 0.944, 21.726], [3.632, 2.722, 20.114], [10.081, 7.938, 21.73], [4.834, 7.929, 21.741], [10.034, 9.693, 23.684], [6.08, 4.439, 23.325], [8.667, 6.193, 22.219], [5.107, 2.739, 16.604], [7.552, 7.941, 21.933], [7.23, 2.69, 23.745], [7.226, 9.69, 23.742], [6.466, 7.688, 18.009], [5.118, 4.432, 19.658], [1.256, 4.732, 18.66], [2.303, 0.929, 21.922], [10.035, 6.187, 23.692], [8.83, 2.663, 20.19], [8.665, 2.694, 22.214], [3.42, 9.68, 22.22], [8.829, 9.704, 20.066], [6.835, 9.355, 16.913], [0.723, 10.041, 19.399], [10.078, 4.441, 21.729], [2.307, 7.928, 21.929], [7.551, 4.446, 21.934], [2.303, 4.429, 21.924], [0.732, 2.41, 19.316], [10.037, 2.689, 23.686], [6.082, 7.937, 23.328], [3.419, 2.681, 22.215], [0.142, 8.331, 14.589], [3.74, 4.375, 18.24], [3.748, 8.042, 17.903], [8.74, 4.71, 14.956], [1.634, 9.018, 15.185], [3.274, 0.97, 18.142], [5.129, 1.045, 16.145], [6.083, 8.004, 15.407], [2.154, 5.793, 14.02], [3.289, 8.533, 14.84], [8.721, 6.253, 15.885], [9.751, 2.509, 16.169], [2.618, 4.048, 16.247], [6.985, 5.648, 14.219], [4.435, 7.903, 16.063], [2.008, 0.144, 14.582], [8.087, 3.284, 15.777], [1.403, 5.012, 15.359], [9.302, 7.599, 17.999], [8.71, 10.046, 13.458], [7.571, 7.245, 14.87], [4.459, 4.421, 16.546], [1.138, 9.133, 16.829], [10.381, 4.13, 15.576], [8.425, 8.675, 15.844], [1.193, 1.672, 14.736], [5.707, 2.057, 13.312], [6.212, 4.752, 17.672], [9.983, 7.595, 16.318], [3.658, 10.128, 14.033]]}, "run_times": ["melt and quench of 2 cells with the learned potential PET-MAD, 64 runs (174 atoms): 3,056 to 6,190 s each on 4 vCPUs (AMD EPYC).", "r²SCAN relaxation, 128 runs (174 atoms): 103 to 1,002 s each on 16 vCPUs (AMD EPYC, Intel Xeon).", "HSE06 single point, 4 runs (174 atoms): 357 to 930 s each on 16 vCPUs (AMD EPYC, Intel Xeon)."]}